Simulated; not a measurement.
{"formula": "V4WFe5", "space_group": "P4/mmm", "property": "orbital make-up of the electronic states", "method": {"name": "r²SCAN, with Löwdin's projections of the states", "program": "our DFT code", "known_error": "In our tests on 61 crystals, our DFT code and VASP agreed within 0.05 eV on a centre and 1 point on a share nine times in ten, but another choice of orbitals often changes a share by 10 to 60% of itself, and typically moves a centre by 0.1 eV, or by 0.3 for an early metal's d and 0.7 for a metal's p."}, "notes": ["Our DFT code projects the states on free atoms' orbitals, made orthogonal by Löwdin's method, and our own script averages over energy, so counts and shares are approximate.", "A shell's centre is the mean energy of the middle 80% of its filled states, over all its element's atoms, and its marks are the means around their 10% and 90% points. Its count includes its share of the bonds, so a formally empty shell has one too.", "Energies are from the Fermi level, and states are counted down to −12 eV, or −17 for V 3d and W 5d. A shell may have gaps between its marks, so its centre is a mean and needn't be a level. Weight in a distant band can pull a mark far out, and the centre too.", "Densities of states are of both spins, and are converged to about 5%, except beside narrow peaks and in dips. Those at the Fermi level are averaged over about 0.1 eV, so beside a steep edge they take in its tail.", "The rest of the states lies in shells that aren't named, such as most elements' outer s, or in no orbital, as between the atoms. Most metals' empty p shells aren't projected on, so their neighbours' counts and shares take in part of that weight.", "These states are calculated without spin–orbit coupling, which would split W 5d.", "The remaining notes are on the crystal's structure and ground state.", "r²SCAN puts the magnetic metals Cr, Fe and Co too low in energy beside many of their compounds, so one that has been made can seem unstable, most of all where that element is among its competing phases.", "r²SCAN can give a metal moments that are too large, or that the real one lacks, and can choose the wrong order."], "values": {"filled_shells": {"V 3d": {"electrons_per_atom": 3.9, "centre_eV": -2.35, "lower_mark_eV": -4.3, "upper_mark_eV": -0.6}, "W 5d": {"electrons_per_atom": 5.1, "centre_eV": -2.74, "lower_mark_eV": -5.1, "upper_mark_eV": -0.6}, "Fe 3d": {"electrons_per_atom": 6.7, "centre_eV": -2.97, "lower_mark_eV": -4.5, "upper_mark_eV": -1.1}}, "states_at_the_fermi_level_per_eV_per_atom": 0.74, "mean_states_per_eV_per_atom_in_ranges_from_the_fermi_level": {"−1.5 to 0 eV": 0.88, "−0.3 to 0 eV": 0.77, "0 to 0.3 eV": 0.83, "0 to 1.5 eV": 1.25}, "shares_at_the_fermi_level_percent": {"V 3d": 46, "Fe 3d": 33, "W 5d": 10, "the rest": 12}, "states_at_the_fermi_level_per_eV_per_atom_of_its_element": {"V 3d": 0.85, "W 5d": 0.73, "Fe 3d": 0.48}}, "structure": {"cell": {"a": 2.948, "c": 14.799}, "sites": [["V", "2g", 0, 0, 0.2027], ["V", "2g", 0, 0, 0.4009], ["W", "1a", 0, 0, 0], ["Fe", "1d", 0.5, 0.5, 0.5], ["Fe", "2h", 0.5, 0.5, 0.1077], ["Fe", "2h", 0.5, 0.5, 0.3017]], "relaxed_in": "r²SCAN", "starting_structure": "a calculated one from the Alexandria database"}, "ground_state": {"method": "r²SCAN", "program": "our DFT code", "energy_above_hull_meV_per_atom": 120, "magnetic_order": "ferrimagnetic"}, "notes_on_the_results": {"notes": ["Within 1.5 eV of the Fermi level the density of states, per eV and atom and averaged over about 0.1 eV, is highest (1.71) at the upper end of that range. Within 1.5 eV of the Fermi level it is lowest (0.56) at −0.45 eV."]}, "run_times": {"this_property": ["Our DFT code, r²SCAN single point with density of states (10 atoms, 432 k-points, 2,420-point k-mesh for the density of states, spin-polarised): 37 s on 16 vCPUs (AMD EPYC)."]}}